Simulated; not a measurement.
{"film": "fluorosilicate glass (SiOF) with 7% F", "gas": "NH₃", "method": "Plane-wave PAW DFT in VASP 6.6.1, at Γ, in fixed periodic cells with one neutral molecule or atom of the gas. The learned potential PET-MAD-S 1.6, with D3, proposed the sites and paths, and chose the optimiser's steps. Any structure here was then relaxed on r²SCAN+rVV10's own forces, with a cutoff of 400 eV and VASP's standard PAW datasets for most non-metals. Those settings also gave the vibrations, and leave multiple bonds such as N₂'s about 1% too long. Energies are single points at those structures, with more accurate datasets and a cutoff of 600 eV, in r²SCAN+rVV10, rev-vdW-DF2, PBE0-D3(BJ) and r²SCAN. The last lacks long-range dispersion, and any of them may prefer another site or path than the first's. Spin is assumed to be absent. Energies have no zero-point or thermal term, unless they say so.", "cells": "The film is modelled by 5 periodic cells, with no surface, which were chosen from 12 for a low energy and a wide gap. Each was built from chosen groups, with no dangling bond, by Wooten, Winer and Weaire's bond switching on our own rough springs, at a chosen 2.1 g/cm³, so its chemistry is assumed, and a deposited film has more defects. The learned potential PET-MAD-S 1.6 then relaxed each, with or without a brief anneal, and kept whichever of 50 or more local disturbances lowered it, and r²SCAN+rVV10 relaxed it to zero stress. This case tried 5 of them, with their atoms relaxed again in VASP.", "check_against_measurements": "This case has no verdict of its own. r²SCAN+rVV10's medians, with zero-point energy, were compared with measurements by marks that were set beforehand. Plain, melt-quenched amorphous SiO₂ passes, against silica glass. For He, Ne, H₂, O₂, Ar and N₂ the barriers to diffusion are off by 0.11 eV (14%) on average, and the permeabilities, at 200 to 1,000 °C, by a factor of 5. With Kr too, the permeabilities' activation energies are off by 0.16 eV (19%). Ar's barriers are too high, and O₂'s and N₂'s too low. SiO₂ of ordinary density that was built by bond switching is too open: its permeabilities are about 30 times too high, and their activation energies just miss their mark of 25%. A looser set of four barriers to diffusion, whose real films may differ from these cells, is off by 44%, and misses its mark of 35%. He's in amorphous ZrSiO₄ is within 1%, and water's is too low by under 10% in SiO₂ and by about a quarter in porous SiCOH, but H₂'s in hydrogenated carbon is six times too high. Against membranes that probably have pores or defects, with no mark, the activation energies of He and H₂ in SiC:H are six to eight times too high, and in the most methylated SiCOH, He's is about 20% too high and CO₂'s a third of the measured one. So a deposited film may pass a gas far more easily than these cells do.", "known_errors": "These are of the barrier to permeation in r²SCAN+rVV10, with percentages of the values' mean size. A case's cells scatter by 0.42 eV (37%) on average, as a standard deviation, so a median of five is itself rough. In cells of 22 films, nearly all of light elements, eight k-points or single points in a second code (our DFT code) each moved it by under 0.01 eV (under 1%) on average. Relaxing at the final settings moved it by 0.02 eV (1%), mostly through one cell that fell by a fifth. In the learned potential, eight copies of the cell with one molecule lowered it by 0.04 eV (3%) on average, and by up to 0.12 eV, in the 20 that converged. A harder search from another seed gave the same value, to 0.03 eV, in 24 of 28 cells, a lower one in two, a higher one in one, and no path in one. ", "film_alone": {"atoms_in_a_cell": {"Si": 36, "F": 8, "O": 68}, "density_g_per_cm3": 2.19, "median_gap_at_Γ_eV": {"r²SCAN+rVV10": 6.45, "rev-vdW-DF2": 5.65, "PBE0-D3(BJ)": 8.45, "r²SCAN": 6.57}}, "definitions": "A cell's path is the lowest that was found on which the gas can go on without end, in any one direction, through the periodic film. A window is a narrow place between two voids, and a top is a maximum of the energy along a path. The barrier to permeation is the highest top's energy minus the free gas's, and is negative where the whole path lies below that. The barrier to diffusion is that top's energy minus the cell's lowest site's, for a gas that has come to equilibrium among the sites. The gas has to stay whole, with no new covalent bond, though it may bind to a metal's ion, and H₂O, NH₃, HF and H₂ to any cation. Nothing here includes pinholes, cracks, grain boundaries, pores wider than a cell or transport after a reaction, any of which can carry far more in a real film. The potential searched the windows, dropping any hop in which the gas reacts, and it alone shows that a path joins up. DFT converged those of its tops that could be the highest, and their rivals, and then relaxed to both sides of the highest. A ring is a loop of the film's bonds at that top. The gas is followed in straight lines from the top to the minima on both sides, and may cross the smallest ring well before or after the top, which counts only if that ring is still whole. A larger ring is also named if one was found around the gas at the top. A top's lowest vibration is taken for the one along the path, and is left out. The gas's vibrations are harmonic, with the film held. One whose force constant is negative or under 0.05 eV/Å² is listed as soft, and is raised to that wherever it's used. The film's strain energy is that of its atoms as they stand, with the gas taken away, minus the relaxed film's. Two of the film's atoms count as bonded up to 0.33 Å beyond their covalent radii's sum, but not a metal to a metal, Si or Ge, nor two cations that only share an edge. A bond is listed as broken or made only if their distance also changes by more than 0.5 Å.", "cells_with_a_value": 5, "doubts": ["Some of these results are doubtful; see the notes after them."], "median_barrier_to_permeation_eV": {"r²SCAN+rVV10": 0.19, "rev-vdW-DF2": 0.21, "PBE0-D3(BJ)": 0.25, "r²SCAN": 0.43}, "methods_with_dispersion_agree_on_that": {"on_the_sign": true, "spread_eV": 0.06, "as_a_percent_of_r²SCAN+rVV10's": 32}, "median_barrier_to_diffusion_eV": {"r²SCAN+rVV10": 0.72, "rev-vdW-DF2": 0.77, "PBE0-D3(BJ)": 0.72, "r²SCAN": 0.72}, "r²SCAN+rVV10's_medians_with_the_gas's_zero-point_energy_eV": {"permeation": 0.31, "diffusion": 0.68}, "rough_permeability": {"about": "By transition-state theory at each cell's highest top alone: (kT/h) × (q_top/q_gas) × exp(−E/kT) × L²/(3V) ÷ RT. E is the barrier to permeation with no zero-point energy, L the path's repeat and V the cell's volume. q_top is the partition function of the gas's vibrations there, less the lowest, and q_gas the free ideal gas's in a unit volume, both from the bottoms of their wells. Every method takes r²SCAN+rVV10's vibrations. For a dilute gas, the flux through a film is this times the difference in pressure, divided by the thickness. It leaves out other paths and tops, tunnelling, the film's own motion and any change in the film on heating. It's therefore uncertain by a power of ten at best, and by many where the barrier is high, the film is cold or the cells differ. At 25 °C the median cell's lowest site would be half full at about 1e5 Pa, above which the gas isn't dilute and this may not hold.", "median_log10_of_mol_per_m_s_Pa": {"25 °C": {"r²SCAN+rVV10": -20.6, "rev-vdW-DF2": -21.5, "PBE0-D3(BJ)": -22.2, "r²SCAN": -24.8}, "200 °C": {"r²SCAN+rVV10": -18.9, "rev-vdW-DF2": -19.5, "PBE0-D3(BJ)": -19.9, "r²SCAN": -21.5}, "400 °C": {"r²SCAN+rVV10": -17.9, "rev-vdW-DF2": -18.4, "PBE0-D3(BJ)": -18.6, "r²SCAN": -19.7}, "900 °C": {"r²SCAN+rVV10": -16.8, "rev-vdW-DF2": -17.1, "PBE0-D3(BJ)": -17.2, "r²SCAN": -17.8}}, "r²SCAN+rVV10's_in_each_cell": {"25 °C": [-20.6, -21.6, -24.7, -18.2, -15.8], "200 °C": [-18.9, -19.5, -21.4, -17.1, -15.5], "400 °C": [-17.9, -18.4, -19.6, -16.4, -15.3], "900 °C": [-16.8, -17.2, -17.6, -15.6, -14.9]}}, "by_cell": {"cell 1": {"search": "The potential tried 71 windows and relaxed 97 hops among 74 sites, in 61,582 force calls. The path repeats after 11.6 Å. DFT was run at 4 of its 10 tops, and at 6 of rival paths.", "highest_top": {"energy_above_the_free_gas_eV": {"r²SCAN+rVV10": 0.19, "rev-vdW-DF2": 0.27, "PBE0-D3(BJ)": 0.28, "r²SCAN": 0.43}, "r²SCAN+rVV10": {"it_is": "a converged saddle", "zero-point_energy_above_the_free_gas's_eV": 0.12, "gas's_wavenumbers_per_cm": [240, 290, 320, 480, 610, 1120, 1630, 1650, 3450, 3580, 3600], "gas's_bonds_Å": [1.014, 1.017, 1.019], "nearest_contacts_Å": "H···O 2.19, H···O 2.39, H···O 2.40, H···O 2.45, N···Si 2.54, H···O 2.55", "gas's_Bader_charge": 0.04, "from_its_centre_to_the_untouched_film's_nearest_atom_Å": 2.26, "film's_largest_move_Å": "O 0.52", "film's_strain_energy_eV": 0.53, "film's_bonds_changed": "none", "gas's_atoms_from_its_centre_Å": "N 0.01 -0.03 -0.06; H 0.38 -0.60 0.70; H 0.51 0.85 -0.04; H -0.98 0.17 0.14", "film's_atoms_within_4_Å_of_that_centre": "Si 0.97 -1.57 -1.84; O 2.11 -1.53 -0.67; O 0.66 -0.20 -2.66; O -0.35 -2.38 -1.39; O -0.93 1.91 -1.85; O 0.44 1.60 2.29; O -1.05 -2.44 1.22; O 1.67 -0.72 2.46; Si -0.63 0.73 -2.92; Si 0.55 0.22 3.14; O -0.71 3.13 0.43; O -0.86 -0.57 3.07; Si -1.15 -3.15 -0.24; Si -1.88 -1.57 2.31; O -3.01 -0.75 1.49; Si -1.67 2.94 -0.86; F -1.92 -0.18 -2.98; Si -0.44 2.91 2.00; O -3.08 2.33 -0.38"}}, "barrier_to_diffusion_eV": {"r²SCAN+rVV10": 0.73, "rev-vdW-DF2": 0.77, "PBE0-D3(BJ)": 0.72, "r²SCAN": 0.72}, "the_step_across_that_top_in_r²SCAN+rVV10": {"gas's_move_Å": 0.7, "film's_largest_move_Å": 0.3, "top_above_the_minima_on_its_two_sides,_at_the_relaxations'_settings_eV": [0.01, 0.06]}}, "cell 2": {"search": "The potential tried 73 windows and relaxed 110 hops among 80 sites, in 63,128 force calls. The path repeats after 11.8 Å. DFT was run at 3 of its 10 tops, and at 3 of rival paths.", "highest_top": {"energy_above_the_free_gas_eV": {"r²SCAN+rVV10": 0.22, "rev-vdW-DF2": 0.21, "PBE0-D3(BJ)": 0.25, "r²SCAN": 0.46}, "r²SCAN+rVV10": {"it_is": "a converged saddle", "zero-point_energy_above_the_free_gas's_eV": 0.15, "gas's_wavenumbers_per_cm": [160, 330, 400, 720, 840, 1330, 1620, 1620, 3390, 3470, 3520], "gas's_bonds_Å": [1.021, 1.024, 1.026], "nearest_contacts_Å": "N···Si 2.00, H···O 2.27, H···O 2.28, H···O 2.31, N···O 2.39, H···O 2.53", "gas's_Bader_charge": 0.06, "from_its_centre_to_the_untouched_film's_nearest_atom_Å": 1.72, "film's_largest_move_Å": "O 0.76", "film's_strain_energy_eV": 2.27, "film's_bonds_changed": "none", "gas's_atoms_from_its_centre_Å": "N 0.01 0.02 0.06; H -0.01 0.81 -0.59; H 0.80 -0.58 -0.17; H -0.86 -0.49 -0.14", "film's_atoms_within_4_Å_of_that_centre": "Si 0.03 0.73 1.93; O -1.48 1.34 1.39; O 1.55 0.01 1.89; O 1.36 -2.26 -1.65; O -3.11 -0.48 0.28; O -1.00 -1.74 -2.50; O -0.58 -0.15 3.21; O 0.60 2.18 2.45; Si -2.95 0.70 1.40; O -1.23 0.86 -2.99; O 3.11 -0.43 -1.21; Si 0.03 -2.96 -2.22; Si -1.07 -0.61 -3.67; O -2.39 -3.03 0.44; Si 2.77 -1.67 -2.18; Si 3.02 -0.07 2.46"}}, "barrier_to_diffusion_eV": {"r²SCAN+rVV10": 0.69, "rev-vdW-DF2": 0.66, "PBE0-D3(BJ)": 0.7, "r²SCAN": 0.71}, "the_step_across_that_top_in_r²SCAN+rVV10": {"gas's_move_Å": 3.9, "film's_largest_move_Å": 0.4, "smallest_ring_found_that_the_gas_passes_through": "Si₈O₈", "larger_ring_found_around_the_gas_at_the_top": "Si₁₀O₁₀", "top_above_the_minima_on_its_two_sides,_at_the_relaxations'_settings_eV": [0.64, 0.53]}}, "cell 3": {"search": "The potential tried 70 windows and relaxed 98 hops among 83 sites, in 60,956 force calls. The path repeats after 11.6 Å. DFT was run at 4 of its 10 tops, and at 5 of rival paths.", "highest_top": {"energy_above_the_free_gas_eV": {"r²SCAN+rVV10": 0.45, "rev-vdW-DF2": 0.54, "PBE0-D3(BJ)": 0.57, "r²SCAN": 0.7}, "r²SCAN+rVV10": {"it_is": "a converged saddle", "zero-point_energy_above_the_free_gas's_eV": 0.11, "gas's_wavenumbers_per_cm": [230, 280, 310, 390, 440, 1100, 1650, 1660, 3450, 3590, 3640], "gas's_bonds_Å": [1.012, 1.015, 1.022], "nearest_contacts_Å": "H···O 2.15, H···F 2.16, H···F 2.23, H···O 2.32, H···O 2.39, H···O 2.53", "gas's_Bader_charge": 0.02, "from_its_centre_to_the_untouched_film's_nearest_atom_Å": 1.71, "film's_largest_move_Å": "F 1.27", "film's_strain_energy_eV": 0.6, "film's_bonds_changed": "none", "gas's_atoms_from_its_centre_Å": "N -0.02 0.06 0.04; H 0.31 0.30 -0.89; H 0.72 -0.50 0.49; H -0.80 -0.57 -0.10", "film's_atoms_within_4_Å_of_that_centre": "F -1.67 -0.26 1.93; O 1.82 2.04 0.16; F -1.08 1.29 -2.21; O 0.28 1.72 2.32; O 0.62 -1.50 -2.42; O -1.81 -2.00 -1.36; O 2.46 0.33 -1.77; Si 0.84 2.73 1.21; Si -0.96 0.84 2.84; Si 3.02 1.28 -0.57; Si 2.20 -1.17 -2.34; Si -0.65 -2.51 -2.37; O -0.34 3.56 0.48; O -3.53 -0.76 0.13; O 3.80 0.32 0.46; Si -2.49 1.97 -2.37; Si -3.29 -2.10 -0.73; O 2.97 -2.27 -1.43"}}, "barrier_to_diffusion_eV": {"r²SCAN+rVV10": 1.06, "rev-vdW-DF2": 1.07, "PBE0-D3(BJ)": 1.14, "r²SCAN": 1.09}, "the_step_across_that_top_in_r²SCAN+rVV10": {"gas's_move_Å": 2.5, "film's_largest_move_Å": 1.1, "smallest_ring_found_that_the_gas_passes_through": "Si₈O₈", "top_above_the_minima_on_its_two_sides,_at_the_relaxations'_settings_eV": [0.06, 0.82]}}, "cell 4": {"search": "The potential tried 71 windows and relaxed 75 hops among 64 sites, in 45,999 force calls. The path repeats after 11.8 Å. DFT was run at 3 of its 7 tops, and at 0 of rival paths.", "highest_top": {"energy_above_the_free_gas_eV": {"r²SCAN+rVV10": 0.09, "rev-vdW-DF2": 0.2, "PBE0-D3(BJ)": 0.15, "r²SCAN": 0.33}, "r²SCAN+rVV10": {"it_is": "a converged saddle", "zero-point_energy_above_the_free_gas's_eV": 0.09, "gas's_wavenumbers_per_cm": [150, 200, 300, 340, 390, 1150, 1630, 1650, 3450, 3550, 3600], "gas's_bonds_Å": [1.015, 1.019, 1.021], "nearest_contacts_Å": "H···O 2.07, H···O 2.46, H···O 2.48, N···O 2.70, N···Si 2.72, H···O 2.72", "gas's_Bader_charge": 0.04, "from_its_centre_to_the_untouched_film's_nearest_atom_Å": 2.28, "film's_largest_move_Å": "O 0.39", "film's_strain_energy_eV": 0.39, "film's_bonds_changed": "none", "gas's_atoms_from_its_centre_Å": "N -0.01 -0.07 -0.02; H -0.83 0.54 0.06; H 0.42 -0.06 0.90; H 0.62 0.44 -0.65", "film's_atoms_within_4_Å_of_that_centre": "O -0.42 -0.92 -2.45; O 1.36 -2.27 -0.76; Si -0.01 -2.26 -1.62; O -0.36 0.37 2.76; O -0.67 2.57 1.42; O -1.47 1.51 -2.41; O -1.23 -2.85 -0.79; Si -1.25 1.71 2.66; Si -1.61 0.01 -2.99; O -0.42 3.47 -1.04; Si 2.94 -2.17 -0.53; F 3.18 -1.70 0.96; O 0.68 -1.99 3.11; Si 0.46 -0.55 3.80; O -2.78 1.35 2.36; Si -2.10 -3.28 0.47; O -1.20 -3.33 1.80; F 2.65 0.92 -2.82; Si -0.83 3.87 0.47; O -3.01 -0.63 -2.54"}}, "barrier_to_diffusion_eV": {"r²SCAN+rVV10": 0.72, "rev-vdW-DF2": 0.83, "PBE0-D3(BJ)": 0.75, "r²SCAN": 0.74}, "the_step_across_that_top_in_r²SCAN+rVV10": {"gas's_move_Å": 3.2, "film's_largest_move_Å": 0.3, "smallest_ring_found_that_the_gas_passes_through": "Si₁₀O₁₀", "top_above_the_minima_on_its_two_sides,_at_the_relaxations'_settings_eV": [0.53, 0.22]}}, "cell 5": {"search": "The potential tried 73 windows and relaxed 85 hops among 76 sites, in 62,688 force calls. The path repeats after 17.0 Å. DFT was run at 6 of its 13 tops, and at 6 of rival paths.", "highest_top": {"energy_above_the_free_gas_eV": {"r²SCAN+rVV10": -0.04, "rev-vdW-DF2": 0.09, "PBE0-D3(BJ)": 0.01, "r²SCAN": 0.19}, "r²SCAN+rVV10": {"it_is": "a converged saddle", "zero-point_energy_above_the_free_gas's_eV": 0.1, "gas's_wavenumbers_per_cm": [170, 210, 260, 380, 460, 1030, 1630, 1650, 3490, 3610, 3640], "gas's_bonds_Å": [1.013, 1.014, 1.017], "nearest_contacts_Å": "H···F 1.89, H···O 2.42, H···F 2.43, H···O 2.44, H···O 2.50, H···Si 2.70", "gas's_Bader_charge": 0.04, "from_its_centre_to_the_untouched_film's_nearest_atom_Å": 2.37, "film's_largest_move_Å": "O 0.49", "film's_strain_energy_eV": 0.25, "film's_bonds_changed": "none", "gas's_atoms_from_its_centre_Å": "N -0.02 0.00 0.06; H 0.89 -0.43 -0.04; H -0.68 -0.51 -0.53; H 0.03 0.95 -0.29", "film's_atoms_within_4_Å_of_that_centre": "O -2.38 1.16 0.04; O -1.80 -0.56 2.15; F 2.50 -1.43 0.11; Si -2.31 0.87 1.63; O 2.25 1.62 -1.22; O 0.85 -0.97 2.84; O 1.14 -0.12 -2.92; O -0.04 2.14 -2.39; Si 1.41 1.44 -2.56; F -2.68 -1.85 -0.77; Si -0.71 -1.42 2.97; O -1.48 2.05 2.36; O -0.79 -2.02 -3.21; Si -3.17 2.09 -1.00; Si -0.02 -0.77 -3.87; F 1.38 -3.31 -1.77"}}, "barrier_to_diffusion_eV": {"r²SCAN+rVV10": 0.63, "rev-vdW-DF2": 0.69, "PBE0-D3(BJ)": 0.65, "r²SCAN": 0.63}, "the_step_across_that_top_in_r²SCAN+rVV10": {"gas's_move_Å": 2.8, "film's_largest_move_Å": 0.5, "top_above_the_minima_on_its_two_sides,_at_the_relaxations'_settings_eV": [0.56, 0.4]}}}, "notes_on_the_results": {"doubts": ["The search in cell 1 stopped at its limit, so a lower path is more likely to have been missed there.", "The search in cell 3 stopped at its limit, so a lower path is more likely to have been missed there."]}, "run_times": ["r²SCAN+rVV10 relaxation and vibrations of the free gas, in VASP (4 atoms): 650 s on 16 vCPUs (Intel Xeon).", "single points in r²SCAN+rVV10, then rev-vdW-DF2, then r²SCAN, then PBE0-D3(BJ), in VASP, 16 runs (4 to 116 atoms): 165 to 2,716 s each on 16 vCPUs (AMD EPYC, Intel Xeon).", "r²SCAN+rVV10 relaxation of the film alone, in VASP, 13 runs (112 atoms): 262 to 4,477 s each on 16 vCPUs (AMD EPYC).", "the search for sites and paths with the learned potential PET-MAD-S 1.6, 5 runs (116 atoms): 5,644 to 11,331 s each on 16 vCPUs (AMD EPYC, Intel Xeon).", "r²SCAN+rVV10 relaxation of the gas at a site, in VASP, 20 runs (116 atoms): 158 to 616 s each on 16 vCPUs (AMD EPYC, Intel Xeon).", "r²SCAN+rVV10 search for the saddle at a top, in VASP, 40 runs (116 atoms): 346 to 3,587 s each on 16 vCPUs (AMD EPYC, Intel Xeon).", "r²SCAN+rVV10 relaxations from both sides of the highest top, in VASP, 5 runs (116 atoms): 513 to 1,851 s each on 16 vCPUs (AMD EPYC, Intel Xeon).", "single points in r²SCAN+rVV10, in VASP, 10 runs (112 atoms): 205 to 547 s each on 16 vCPUs (AMD EPYC, Intel Xeon).", "r²SCAN+rVV10 vibrations of the gas in the held film, in VASP, 10 runs (116 atoms): 891 to 2,081 s each on 16 vCPUs (AMD EPYC, Intel Xeon)."]}